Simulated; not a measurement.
{"material": "amorphous Hf₅₈Cu₄₂", "nominal_atomic_percent": {"Cu": 42.0, "Hf": 58.0}, "how_its_cells_were_made": "The learned potential PET-MAD-S 1.6 cooled 6 melts of about 100 atoms (starting temperature 2100 to 2500 K) at 17 to 20 K/ps, with its pressure corrected to DFT's, to 45% of their starting temperature, and then to 300 K in a few ps. VASP, in r²SCAN at one k-point, without spin, then relaxed each glass's atoms and volume at 0 K. So fast a quench leaves more disorder than a real glass has, and the composition may really crystallise or unmix.", "cells": 6, "density": {"method": "The volume that VASP's r²SCAN gave after the learned potential's quench.", "known_error": "Against 31 measured amorphous metals it was 3% high on average, and its root-mean-square error in a change was 9%.", "g_per_cm3": 12.2}, "resistivity": {"method": "Calculated by the Kubo–Greenwood formula, in r²SCAN without spin, by our plane-wave PAW DFT code, at 500 eV on a shifted 3×3×3 mesh. The formula's delta function is broadened to a half-width of 0.1 eV at 1/e of its height. The cells' conductivities are averaged over the axes and then over the cells. The structure is VASP's relaxed one, with no thermal motion, so the temperature enters only by the Fermi function. Spin–orbit coupling, localisation beyond the cell, and a real sample's impurities, voids and surfaces are left out.", "known_error": "It narrowly missed our bar on 93 measured amorphous metals with under 40% of Mn, Fe and Co. It was about 10% low on average, and the root-mean-square error of the logarithm was 26% (32% among films), against 53% for one constant. By a split made afterwards, the 71 that are based on transition metals give 21% against 28%, with 83% of clearly different pairs in the right order, where our bar is 85%. All ten that measure over 300 µΩ cm came out at 0.4 to 0.7 of that. Only one of the 93 held nitrogen, and none was a boride or phosphide of an early transition metal.", "numerical_tests": "In tests on other cells, a 4×4×4 mesh moved seven resistivities by −2 to +7%. In PBEsol, 200 atoms moved three glasses' by about 1%, and raised a better conductor's by 19%. Our own sum on VASP's matrix elements agreed within 3% in three cells, in r²SCAN and PBEsol.", "cautions": ["Some of these results are doubtful; see the notes after them."], "at_300_k_microohm_cm": 187.0, "its_standard_error_over_the_cells": 2.0, "by_cell_microohm_cm": {"1": 187.0, "2": 191.0, "3": 191.0, "4": 182.0, "5": 177.0, "6": 192.0}, "at_other_broadenings_microohm_cm": {"0.05 eV": 192.0, "0.2 eV": 182.0, "0.4 eV": 175.0}, "notes_on_the_results": {"cautions": ["In cells 1, 3 and 6, the program found no broadening at which the conductivity is level at 300 K.", "Among the checked alloys that were calculated at 100 to 200 µΩ cm, one constant did as well as this method (22%), so a small difference from another such alloy may not be real."]}}, "thermal_conductivity": {"method": "The electrons' part is from the same Kubo–Greenwood sums, in r²SCAN without spin, by our plane-wave PAW DFT code. The vibrations' part is by the harmonic theory of Allen and Feldman, in r²SCAN without spin, by our plane-wave PAW DFT code. That relaxed the atoms of cells 1 and 2 again, and found the force constants by perturbation theory, at 500 eV and Γ with the levels smeared by 0.2 eV. They were interpolated to 4×4×4 wavevectors, and the theory's delta function was given a standard deviation of 0.41 meV. The structure is frozen at every temperature. Anharmonicity and the long free paths of sound waves are left out.", "known_error": "It failed our check on 17 totals from laboratories, with a root-mean-square error of the logarithm of 44%, against 42% for a guess from one resistivity for all. Without one paper's three Fe–Sn films, whose values are indirect, those are 27 and 39%. By a split made afterwards, the seven non-magnetic ones, all bulk glasses of Zr or Pd, give 9 and 15%, but are too few to judge by. The electrons' part has the resistivity's error. In five non-magnetic glasses the vibrations' part was 0.4 to 0.8 of what the measured total leaves after the Wiedemann–Franz law. Only room temperature was compared.", "cautions": ["Some of these results are doubtful; see the notes after them."], "total_at_300_k_w_per_m_k": 4.38, "electrons_part_at_300_k_w_per_m_k": 3.94, "their_lorenz_number_v2_per_k2": 2.45e-08, "vibrations_part_at_300_k_w_per_m_k": 0.44, "total_by_temperature_w_per_m_k": {"100 K": 1.69, "150 K": 2.37, "200 K": 3.04, "250 K": 3.71, "300 K": 4.38, "400 K": 5.73, "500 K": 7.09, "600 K": 8.47}, "notes_on_the_results": {"cautions": ["In cell 1, some interpolated modes away from Γ are imaginary, and are left out."]}}, "thermopower": {"method": "The same Kubo–Greenwood sums, in r²SCAN without spin, by our plane-wave PAW DFT code.", "known_error": "It isn't converged in the mesh or the broadening, and halving or doubling that flipped its sign in about a third of 270 alloys. In three papers' nine glasses, eight of them based on Ca or Ga, its sign was right, and its root-mean-square error was 4 µV/K, against 6 for guessing zero. It didn't follow their changes with composition.", "at_300_k_microvolt_per_k": 3.5, "its_standard_error_over_the_cells": 1.0, "at_other_broadenings_microvolt_per_k": {"0.05 eV": 2.9, "0.2 eV": 3.5}}, "density_of_states": {"method": "Our sums over the same levels, in r²SCAN without spin, by our plane-wave PAW DFT code, each broadened by exp(−x²/s²) with s = 0.15 eV, and counting both spins.", "known_error": "It wasn't checked against measurements. A measured Sommerfeld coefficient is larger than the bare one, by the electrons' coupling to vibrations and spins.", "at_the_fermi_level_per_ev_and_atom": 0.78, "bare_sommerfeld_coefficient_mj_per_k2_and_mole_of_atoms": 1.8, "by_depth_below_the_fermi_level_per_ev_and_atom": {"0.5 eV": 0.91, "1 eV": 0.86, "1.5 eV": 0.64, "2 eV": 0.58, "2.5 eV": 0.7, "3 eV": 1.77, "3.5 eV": 2.43, "4 eV": 2.52, "4.5 eV": 1.69, "5 eV": 0.52, "5.5 eV": 0.25, "6 eV": 0.17, "6.5 eV": 0.15, "7 eV": 0.1, "7.5 eV": 0.09, "8 eV": 0.06}}, "thermodynamics": {"method": "Our harmonic sums over the modes of cells 1 and 2, in r²SCAN without spin, by our plane-wave PAW DFT code, at constant volume and with no part for electrons or spins.", "known_error": "They weren't checked against measurements. They leave out anharmonicity, expansion, the glass transition and the configurational entropy.", "heat_capacity_j_per_g_k": {"100 K": 0.144, "150 K": 0.167, "200 K": 0.177, "250 K": 0.182, "300 K": 0.185, "400 K": 0.188, "500 K": 0.189, "600 K": 0.19}, "vibrational_entropy_at_300_k_j_per_k_and_mole_of_atoms": 40.8, "zero_point_energy_mev_per_atom": 23.5}, "run_times": ["r²SCAN ground state and Kubo–Greenwood sums in our DFT code, 6 runs (100 atoms): 592 to 693 s each on 16 vCPUs (AMD EPYC).", "r²SCAN relaxation, perturbation theory and Allen–Feldman sums in our DFT code, 2 runs (100 atoms): 6,466 to 6,476 s each on 16 vCPUs (AMD EPYC)."]}